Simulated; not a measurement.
{"material": "amorphous LaAlO₃", "defect": "holes trapped by the film itself, singly and as a closed-shell pair", "method": "These results are calculated by density functional theory, in the hybrid HSE06 unless a key names another functional. The film is modelled by 6 periodic cells, with no surface, which were chosen from 8 for a low energy and a wide gap. First the learned potential PET-MAD-S 1.6 quenched them from the melt at about 60 K/ps, with springs to keep hot anions from pairing. r²SCAN then aged each by keeping whichever of over 100 local disturbances lowered it, and r²SCAN+rVV10 relaxed it to zero stress. Plain r²SCAN then relaxed its atoms once more. Each site is one cell, with the deepest trap that was found in it at each charge. A pair can lie elsewhere than a single carrier, or switch several bonds, so U needn't be one trap's. Our plane-wave PAW DFT code relaxed each charge at fixed volume and spin, first in r²SCAN (500 eV) from distorted starts and from the neighbouring charges' structures, and then in HSE06 (450 eV) from the best of those, at the k-point (¼, ¼, ¼), with Γ too for the band edges. Spin–orbit coupling and zero-point motion are left out. Charged cells have Kumagai and Oba's correction, and vertical levels that of Gake et al., both in our own code, with the film's dielectric constants from perturbation theory in r²SCAN, at Γ in one to three of its cells.", "known_error": "In our tests, mostly on vacancies, H and main-group guests in oxides and nitrides, a site's thermodynamic level in HSE06 moved by 0.05 eV in VASP at the same structures (root mean square), by 0.2 in a cell four times as large, and by 0.2 with 60% more starts, which moved a mean of six sites by 0.1. Most hardly moved, and a few by 1 eV or more. Those starts moved HSE06's vertical levels by 0.4 eV, and formation energies in both HSE06 and r²SCAN by 0.2, apart from two sites in Si₃N₄. Where we compared them, HSE06's gaps of such cells lay from about 1.5 eV under measured ones (SiO₂ and AlN) to about 1 over (Nb₂O₅), so whether a level near an edge is in a real film's gap isn't settled.", "check_against_measurements": "In HSE06, eleven vertical levels in amorphous oxides were 0.9 eV from measured absorption, photoemission and detrapping energies (root mean square), which misses our bar of 0.6, though an absorption also has the attraction that these leave out. The error in a change was 1.2 eV, against 2.1 for predicting none. HSE06's thermodynamic levels in two silicate glasses failed against redox potentials in melts: under 80% of pairs were in order, and changes were worse than predicting none. A melt compensates each charge and these cells don't, and the errors follow the defect's charge, by about 1 eV for each unit.", "definitions": "A level is the Fermi level at which two relaxed charges are equal in energy, whatever barrier lies between them. A vertical level keeps the atoms of its first charge, and has no attraction between electron and hole. Each method's edges are its own highest filled and lowest empty levels of the same cell with nothing added. They can be tail states, and they and the film's own traps can lie on the miscoordinated atoms that a fast quench leaves. U is the level at which a charge gains an electron less that at which it loses one. A carrier counts as spread if under about half of it lies in a sphere of 15 atoms' volume. So small a cell can't hold a shallow, hydrogen-like state. A state with no unpaired electron is spin-restricted. Each method has its own state of each charge, which is the lowest that it found, except that one with a spread carrier has to be 0.7 eV lower to count. Charges that weren't tried can be lower, as the film itself can trap further carriers. A bond is any contact within 0.45 Å of the covalent radii's sum that no third atom bridges at over 80°. An atom's spin or share is that in its Voronoi cell.", "charges_tried": ["+2", "+1", "0"], "site": "3 of 6", "the_host_cells_atoms_by_number_of_bonds_in_r2scan": {"Al": {"4": 19, "5": 2}, "La": {"6": 5, "7": 14, "8": 1, "9": 1}, "O": {"3": 23, "4": 38, "5": 2}}, "structure_before_relaxing_made_from_the_r2scan_host": {"lattice_angstrom": [[11.332, 0.289, -0.009], [0.288, 11.696, -0.043], [-0.014, -0.048, 11.391]], "positions_angstrom": {"Al1": [4.22, 6.89, 7.41], "Al2": [6.36, 9.76, 7.39], "Al3": [9.14, 10.61, 2.64], "Al4": [6.61, 5.69, 11.42], "Al5": [6.02, 2.15, 4.17], "Al6": [5.39, 3.03, 1.18], "Al7": [9.27, 9.07, 5.25], "Al8": [6.73, 0.78, 8.24], "Al9": [10.69, 9.24, 0.41], "Al10": [2.46, 10.74, 2.76], "Al11": [7.41, 11.11, 5.25], "Al12": [1.83, 2.21, 9.28], "Al13": [9.64, 5.77, 4.71], "Al14": [2.27, 3.76, 0.57], "Al15": [2.52, 9.67, 0.08], "Al16": [8.37, 2.14, 6.21], "Al17": [7.69, 10.4, 10.29], "Al18": [0.33, 8.42, 3.4], "Al19": [1.83, 5.72, 2.81], "Al20": [10.42, 1.6, 8.35], "Al21": [4.08, 7.48, 1.73], "La22": [7.16, 7.53, 2.71], "La23": [0.74, 7.24, 6.71], "La24": [10.28, 5.28, 1.05], "La25": [4.07, 8.84, 4.82], "La26": [1.41, 10.44, 8.62], "La27": [11.18, 1.09, 0.65], "La28": [5.16, 8.24, 10.09], "La29": [1.58, 6.44, 10.12], "La30": [5.7, 11.02, 2.06], "La31": [7.32, 6.85, 6.57], "La32": [8.86, 7.44, 9.9], "La33": [4.57, 4.0, 8.62], "La34": [3.71, 0.55, 6.22], "La35": [1.33, 3.65, 6.16], "La36": [4.19, 0.34, 10.24], "La37": [10.05, 4.83, 7.87], "La38": [11.36, 0.13, 5.2], "La39": [4.44, 5.01, 4.81], "La40": [2.5, 2.06, 3.14], "La41": [8.19, 2.7, 10.36], "La42": [8.75, 2.63, 3.09], "O43": [0.9, 5.41, 8.15], "O44": [11.14, 5.66, 5.6], "O45": [5.4, 5.62, 7.05], "O46": [6.68, 6.4, 9.81], "O47": [0.99, 8.23, 8.74], "O48": [1.59, 5.32, 1.06], "O49": [2.4, 3.65, 10.2], "O50": [7.17, 2.9, 5.22], "O51": [5.68, 11.31, 8.11], "O52": [2.44, 10.52, 6.48], "O53": [1.12, 2.66, 1.25], "O54": [5.78, 10.42, 5.69], "O55": [2.11, 4.34, 3.9], "O56": [7.66, 9.73, 2.36], "O57": [4.38, 2.38, 4.61], "O58": [1.89, 9.23, 3.41], "O59": [7.91, 9.44, 6.34], "O60": [3.21, 10.84, 1.17], "O61": [9.77, 1.91, 5.15], "O62": [5.22, 8.37, 7.45], "O63": [3.37, 9.92, 9.95], "O64": [4.96, 8.77, 2.56], "O65": [3.75, 3.53, 1.46], "O66": [8.91, 7.47, 4.58], "O67": [0.89, 0.22, 2.89], "O68": [9.0, 2.55, 7.82], "O69": [10.5, 9.46, 2.22], "O70": [1.67, 1.52, 5.32], "O71": [3.71, 6.55, 9.04], "O72": [6.22, 3.98, 11.37], "O73": [3.38, 6.54, 3.02], "O74": [3.4, 4.09, 6.66], "O75": [10.83, 7.5, 11.33], "O76": [9.23, 0.47, 2.06], "O77": [9.17, 9.74, -0.37], "O78": [10.13, 1.41, 10.04], "O79": [1.7, 0.75, 10.23], "O80": [11.07, 11.86, 7.42], "O81": [11.04, 9.12, 5.07], "O82": [8.59, 5.1, 5.97], "O83": [5.89, 6.99, 4.61], "O84": [8.08, 6.33, 0.85], "O85": [9.42, 4.93, 10.08], "O86": [7.49, 0.6, 6.64], "O87": [9.46, 3.07, 0.93], "O88": [0.76, 9.86, 11.37], "O89": [0.43, 2.48, 8.23], "O90": [7.25, 9.23, 8.97], "O91": [6.58, 0.5, 3.95], "O92": [6.18, 2.37, 8.69], "O93": [3.1, 7.04, 6.08], "O94": [3.8, 11.29, 3.76], "O95": [7.56, 0.32, 9.71], "O96": [3.06, 8.03, 0.41], "O97": [5.42, 6.73, 0.87], "O98": [9.02, 10.65, 4.44], "O99": [5.25, 1.35, 0.69], "O100": [0.45, 6.73, 3.13], "O101": [9.46, 4.92, 3.2], "O102": [3.29, 1.79, 8.36], "O103": [9.52, 7.13, 7.76], "O104": [6.15, 10.3, -0.23], "O105": [6.32, 3.06, 2.68]}}, "gap_in_hse06_ev": 5.32, "gap_in_r2scan_ev": 4.25, "levels": [{"charges": "+2/+1", "above_valence_edge_in_hse06_ev": 1.63, "below_conduction_edge_in_hse06_ev": 3.69, "above_valence_edge_in_r2scan_ev": 0.66}, {"charges": "+1/0", "above_valence_edge_in_hse06_ev": 0.84, "below_conduction_edge_in_hse06_ev": 4.49, "above_valence_edge_in_r2scan_ev": 0.22}, {"charges": "+2/0", "above_valence_edge_in_hse06_ev": 1.23, "below_conduction_edge_in_hse06_ev": 4.09, "above_valence_edge_in_r2scan_ev": 0.44}], "vertical_levels": [{"from_charge": "+1", "to_charge": "0", "above_valence_edge_in_hse06_ev": 2.83, "below_conduction_edge_in_hse06_ev": 2.49}], "u_by_charge_in_hse06_ev": {"+1": -0.8}, "states_in_hse06": [{"charge": "+2", "unpaired_electrons": 0, "carriers": "bound", "lowest_of_the_charges_tried_at_fermi_levels": "below 1.23 eV", "correction_included_in_hse06_ev": 0.4, "new_bonds_between_anions": ["O45–O74 at 1.44 Å"], "trapped_pairs": [{"what": "two holes, in a new bond", "mainly_on": [{"atom": "O45", "bonds": "O at 1.44, Al at 1.83, La at 2.50, La at 2.55 Å"}, {"atom": "O74", "bonds": "O at 1.44, La at 2.46, La at 2.52, La at 2.59 Å"}]}], "unpaired_electrons_tried_in_either_method": [0], "starts": {"HSE06": 2, "r²SCAN": 12}, "largest_force_ev_per_angstrom": 0.018, "relaxed_positions_of_atoms_that_moved_over_0.15_angstrom": {"Al1": [4.06, 6.99, 7.4], "Al12": [1.93, 2.38, 9.16], "Al13": [9.79, 5.74, 4.67], "La22": [7.26, 7.61, 2.63], "La23": [0.58, 7.26, 6.71], "La25": [3.94, 8.94, 4.84], "La31": [7.36, 6.79, 6.4], "La33": [4.75, 4.08, 8.89], "La35": [1.81, 3.86, 6.27], "La39": [4.67, 4.93, 4.05], "O43": [1.04, 5.38, 8.11], "O44": [11.25, 5.5, 5.64], "O45": [5.18, 5.61, 6.96], "O49": [2.58, 3.67, 10.27], "O53": [1.26, 2.56, 1.19], "O65": [3.8, 3.7, 1.62], "O70": [1.67, 1.7, 5.38], "O74": [4.3, 4.56, 6.51], "O79": [1.97, 0.79, 9.87], "O83": [6.04, 6.76, 4.42], "O93": [2.92, 7.2, 6.13], "O99": [5.14, 1.37, 0.8], "O102": [3.23, 2.44, 7.96], "O105": [6.25, 3.16, 2.78]}}, {"charge": "+1", "unpaired_electrons": 1, "carriers": "bound", "correction_included_in_hse06_ev": 0.12, "atoms_with_most_spin": [{"atom": "O74", "spin": 0.56, "bonds": "La at 2.28, La at 2.37, La at 2.41 Å"}, {"atom": "O45", "spin": 0.39, "bonds": "Al at 1.79, La at 2.41, La at 2.50, La at 2.60 Å"}], "other_minima": [{"uncorrected_energy_over_this_in_hse06_ev": 0.48, "unpaired_electrons": 1}], "unpaired_electrons_tried_in_either_method": [1], "starts": {"HSE06": 6, "r²SCAN": 9}, "largest_force_ev_per_angstrom": 0.019, "relaxed_positions_of_atoms_that_moved_over_0.15_angstrom": {"La33": [4.71, 4.02, 8.83], "La35": [1.54, 3.77, 6.24], "La39": [4.54, 5.04, 4.57], "O74": [3.68, 4.39, 6.73], "O102": [3.34, 2.01, 8.29]}}, {"charge": "0", "unpaired_electrons": 0, "lowest_of_the_charges_tried_at_fermi_levels": "above 1.23 eV", "unpaired_electrons_tried_in_either_method": [0], "starts": {"HSE06": 2, "r²SCAN": 3}, "largest_force_ev_per_angstrom": 0.014}]}